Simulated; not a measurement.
{"formula": "AgSeF6", "space_group": "Fm-3m", "property": "magnetic ground state among collinear orders", "method": {"name": "r²SCAN", "program": "dft", "known_error": "On oxides and halides that come out as metals without a U in our tests, it told rightly whether a magnet has a net moment or is an antiferromagnet in 25 of 44, and gave moments to 32 of 38 that have no magnetic order. Its competing phases and elements may have used one too. Put on one zero, their energies agreed within 0.13 meV per atom in nine of ten, but about one magnetic run in fifty ended in another state."}, "caution": "Some of these results are doubtful; see the notes after them.", "values": {"magnetic_order": "none", "kind_of_order_is_decided_in_this_method": true, "net_moment_μB_per_formula_unit": 0.0}, "structure": {"cell": {"a": 8.286}, "sites": [["Ag", "4a", 0, 0, 0], ["Se", "4b", 0.5, 0.5, 0.5], ["F", "24e", 0.2749, 0, 0]], "relaxed_in": "r²SCAN", "starting_structure": "a calculated one, made by putting other elements into a structure from the Materials Project or the Crystallography Open Database and relaxing it with the learned potential PET-OMat"}, "ground_state": {"method": "r²SCAN", "program": "dft", "energy_above_hull_meV_per_atom": 74}, "notes_on_the_results": {"notes": ["No lower state came from starting with parallel or opposed spins.", "In our runs, under 1% of the halogen-rich crystals that began from a measured structure were metals without moments. So the real crystal may distort, split its valences or take moments, and have a gap, though HSE06 seldom opened one in such a metal's own structure."]}}